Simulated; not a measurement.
{"formula": "Ba2TmReO6", "space_group": "Fm-3m", "property": "Bader charges", "method": {"name": "r²SCAN, with Bader's analysis of the density", "program": "our DFT code", "known_error": "In our tests on ten compounds of lanthanides with 4f in the core, our DFT code's charge on the lanthanide was 0.03 to 0.08 e higher than VASP's, and no other element's differed by more."}, "notes": ["A Bader charge is not an oxidation state: in a salt it's usually smaller, and in an alloy it also counts how the atoms share the space.", "Our own script averages the atoms' charges, and gives any maximum of the density on a bond between two like atoms of a non-metal or metalloid to those atoms.", "Electrons between the atoms, as in an electride, count as an atom's unless the density has a maximum there.", "The values leave out spin–orbit coupling.", "The remaining notes are on the crystal's structure and ground state.", "Tm is calculated as trivalent, with its 4f electrons held in the core, so their moment and levels are left out. Its PAW file is pslibrary's, regenerated with an added f projector that was set by agreement with VASP.", "Without a U, r²SCAN can turn an insulating oxide or halide with moments into a metal.", "The ground state's values with spin–orbit coupling are our DFT code's without it, plus the changes that VASP finds in r²SCAN, since our DFT code can't add it with our PAW files that hold 4f electrons in the core.", "The magnetic orders were compared without spin–orbit coupling, which is strong on Re, and can change which is lowest.", "r²SCAN can give a metal moments that are too large, or that the real one lacks, and can choose the wrong order."], "caution": "The crystal's structure or ground state is in some doubt; see the notes after the results.", "values": {"mean_charges_e": {"Ba": 1.58, "Tm": 2.15, "Re": 2.56, "O": -1.31}, "mean_basin_volumes_Å3": {"Ba": 22.2, "Tm": 11.7, "Re": 10.1, "O": 13.0}}, "structure": {"cell": {"a": 8.321}, "sites": [["Ba", "8c", 0.25, 0.25, 0.25], ["Tm", "4a", 0, 0, 0], ["Re", "4b", 0.5, 0.5, 0.5], ["O", "24e", 0.2634, 0, 0]], "relaxed_in": "r²SCAN", "starting_structure": "a calculated one from the Materials Project"}, "ground_state": {"method": "r²SCAN", "program": "our DFT code", "energy_above_hull_meV_per_atom": 0, "magnetic_order_without_4f_moments": "ferromagnetic", "kind_of_order_is_decided_in_this_method": false}, "notes_on_the_results": {"notes": ["The remaining notes are on the crystal's structure and ground state.", "The magnetic order is undecided, since the lowest states are too close to rank with confidence.", "The Re ions lie on a symmetry axis and, by a rough count from the net moment, may have their d level partly filled. Uniform strains that split it led to no clearly lower state, but no run started from a Jahn–Teller distortion that alternates from ion to ion. So r²SCAN could have missed a gap that needs such a distortion, or an order of the orbitals or charges.", "Spin–orbit coupling takes the ground state's density of states at the Fermi level from 0.40 to 0.24 per eV per atom."]}, "run_times": {"this_property": ["Our DFT code, r²SCAN single point with Bader charges (10 atoms, 9×9×9 k-mesh, spin-polarised): 28 s on 4 vCPUs (AMD EPYC)."]}}